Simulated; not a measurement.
{"what": "Modifying a surface, as before an etch: added S, on bare Ir(111)", "coverage": "9 S atoms in the cell, which is 11.8 per nm², or 3/4 for each (1×1) cell of the unreconstructed face", "series": "The coverage changes, through 1, 3, 4, 6, 9 and 12 in the cell.", "method": "Plane-wave PAW DFT in our DFT code, with a smooth cutoff centred on 570 eV, a shifted 4×4 mesh, a dipole correction, and Gaussian smearing of 0.2 eV, extrapolated to zero. Slabs and gases were relaxed in r²SCAN+rVV10. RPBE and rev-vdW-DF2 are single points on the r²SCAN+rVV10 structures and lattice, and of those only rev-vdW-DF2 has dispersion. The cell keeps the untreated lattice, so a modified layer can be strained. Energies have no zero-point, thermal or spin–orbit terms, and none is a barrier. Each slab's energy had a search for lower electronic states, spin-polarised ones included. Each gas is the lowest of a few shapes, in each functional's own lowest spin, which needn't be the measured ground state.", "starting_surface": "Ir₆₀, over 76.4 Å². The slab was cut from the bulk crystal, with 5 atomic layers. The lowest 2 are held at the bulk's places.", "search": "Basin hopping with short anneals, on the learned potentials PET-MAD-XS and PET-MAD-S (1.6), which have no spin, tried 11,028 structures, with the added atoms on the surface, in its bonds and beneath it. From the lowest, 200 more were tried on another learned potential. The lowest structures on like materials, at a lower coverage (repeated at other sites) and with other added elements were also tried here, first on a learned potential. The surface's own atoms could move, but none was added or lost. A structure didn't count if a molecule had come off, if two like added atoms had bonded, if one lay among the held atoms, or if it stood over 6 Å above the starting top. DFT calculated 20 of them and relaxed 6, with PET-MAD-S choosing the optimiser's steps. DFT ranked them without spin, apart from the few that had a search for lower states, and then tried 18 of the others again with spin. The lowest in this cell needn't be the real surface's form, nor one that it can reach.", "known_errors": "This kind's check against measurements passed for structures, and missed for energies and levels. In r²SCAN+rVV10, 25 bond lengths of adatoms on metals, Si and Ge were off by a mean 1.3% (0.03 Å), and the commonest site was right in all 30 layers, though for I on Ni(100) the lowest structure was a rebuilt one, and not the measured overlayer. It overbound H, O, Cl and I on metals by a mean 12% of the bond to the free atom (0.41 eV in 14 cases, against a mark of 8%), and by 28% in the four with a halogen. On those 14, rev-vdW-DF2 erred by 12% and RPBE by 5%. They take the lowest calculated coverage, which can be below the measured one. In r²SCAN+rVV10, eight changes of a work function, ionisation energy or electron affinity were off by a mean 38% (0.51 eV, against a mark of 25%), and 11 of 12 measured signs were right. The largest error was 87% (2.6 eV), for O on diamond, where the search found a rebuilt layer that the real surface needn't have. Against nine measured enthalpies of reactions among main-group gases, the bare electronic energies were off by a mean 2% (0.16 eV) in r²SCAN+rVV10, 8% in RPBE, 5% in rev-vdW-DF2 and 2% in HSE06. Against four of tungsten's fluorides, which also lack spin–orbit coupling, r²SCAN+rVV10 overbound by a mean 7% (0.9 eV). Removal energies haven't been checked against measurements, and aren't etch rates. They can jump by several eV between coverages, with how well the hole heals. Of about 1,600 whose remaining atoms another calculation also reached, a fifth were over 10% lower with the rest in its lowest known form. RPBE's removal energies can be far below the others'. In one test each on Si, TiN and HfO₂, relaxing the slabs in RPBE at its own volume raised them by 1, 5 and 19% (up to 0.65 eV), which closed under a fifth of that difference. A second search, twice as hard and from another seed, ended over 0.05 eV a cell above or below the first in 3 of 78 plain overlayers, and in 33 of 76 rebuilt layers. Those 33 differed by a median 3% of the mean reaction energy (0.04 eV), and four by over 10%. On the same structures and one k-point, VASP differed from our DFT code by a mean 0.7% in both 173 reaction energies (0.01 eV) and 100 removal energies (0.03 eV). Lower structures can still have been missed. A rebuilt layer's shift of levels depends on the structure that its search ended in, which all the methods share. In 76 such layers a second search moved it by a mean 22% (0.24 eV) in r²SCAN+rVV10, and by up to 2 eV, with a change of sign. It moved 78 plain overlayers' shifts by a mean 4%, and seven of those by 0.05 to 0.5 eV.", "lowest_structure_in_r²SCAN+rVV10": "Back bonds broken in the cell: 15. Added atoms that lie beneath a neighbour: 2. Atoms other than H, N, O, S and halogens that lie over 1.2 Å from the starting places that they best match: 4 Ir (up to 1.6 Å; 2 lifted by over 1.5 Å, and at most 1.5).", "reaction_energies_eV (negative is downhill)": [{"reaction": "1/2 S₂(g) → S(surface)", "mean_from_the_starting_surface": {"r²SCAN+rVV10": -1.91, "RPBE": -1.22, "rev-vdW-DF2": -1.78}, "methods_on_its_sign": "they agree", "mean_from_6_to_9_in_the_cell": {"r²SCAN+rVV10": -0.54, "RPBE": -0.02, "rev-vdW-DF2": -0.53}}, {"reaction": "S(g) → S(surface)", "mean_from_the_starting_surface": {"r²SCAN+rVV10": -4.34, "RPBE": -3.56, "rev-vdW-DF2": -4.24}, "methods_on_its_sign": "they agree"}, {"reaction": "H₂S(g) → S(surface) + H₂(g)", "mean_from_the_starting_surface": {"r²SCAN+rVV10": -1.1, "RPBE": -0.45, "rev-vdW-DF2": -1.01}, "methods_on_its_sign": "they agree"}], "taking_off_an_atom": {"about": "The energy to take one atom of the surface into the gas, alone or with ligands from within 5 Å. PET-MAD-S ranked up to 12 unlike atoms that have enough within that reach, mostly with only their own and the nearest others, and DFT relaxed what the easiest of those left behind. That had no further search, so each value is an upper bound on its reaction's energy in this cell. A lone atom was taken from a modified site. Bonds and moves are net changes, since a like atom can drop into the hole. Only these products were tried.", "from_this_surface": [{"leaves_as": "Ir(g)", "its_unpaired_electrons_in_r²SCAN+rVV10": 3, "energy_eV": {"r²SCAN+rVV10": 8.51, "RPBE": 7.05, "rev-vdW-DF2": 8.38}, "methods_on_the_sign": "they agree", "bonds_cut": {"Ir–Ir": 3, "Ir–S": 5}, "atoms_tried": 12, "largest_move_of_the_rest_Å": 0.47}], "from_the_starting_surface": [{"leaves_as": "Ir(g)", "its_unpaired_electrons_in_r²SCAN+rVV10": 3, "energy_eV": {"r²SCAN+rVV10": 9.39, "RPBE": 8.04, "rev-vdW-DF2": 9.35}, "methods_on_the_sign": "they agree", "bonds_cut": {"Ir–Ir": 9}, "atoms_tried": 1, "largest_move_of_the_rest_Å": 0.05}]}, "the_modified_layer": {"about": "All in r²SCAN+rVV10, as means over each group. For the surface's own atoms, two numbers are the values before and after the modification. Bonds are judged by distance. A back bond joins two of the starting surface's atoms, other than H and terminal groups, and counts as broken once it's 25% longer or another atom has gone into it. ICOHP (more negative for a stronger covalent bond, and not a bond energy) and the bond order ICOBI come from our DFT code's own, still provisional projection, and compare only between bonds of the same elements. Bader's charges are left out where their basins are in doubt. Löwdin's depend on the projection, and show only trends.", "added_atoms": [{"atoms": "7 S, bonded to 3 Ir", "height_over_those_Å": 1.38, "Bader_charge_e": -0.27, "Löwdin_charge_e": -0.13, "S–Ir": {"length_Å": 2.321, "range_Å": [2.22, 2.45], "ICOHP_eV": -3.29, "ICOBI": 0.52}}, {"atoms": "1 S, bonded to 5 Ir, with at least one of those over 0.6 Å above it", "height_over_those_Å": -0.54, "Bader_charge_e": -0.26, "Löwdin_charge_e": 0.08, "S–Ir": {"length_Å": 2.329, "range_Å": [2.21, 2.39], "ICOHP_eV": -2.86, "ICOBI": 0.38}}, {"atoms": "1 S, bonded to 4 Ir, with at least one of those over 0.6 Å above it", "height_over_those_Å": -0.22, "Bader_charge_e": -0.28, "Löwdin_charge_e": -0.01, "S–Ir": {"length_Å": 2.283, "range_Å": [2.25, 2.35], "ICOHP_eV": -3.29, "ICOBI": 0.44}}], "lowest_and_highest_added_atom_over_the_starting_top_Å": [-0.07, 2.95], "mean_distance_to_the_nearest_like_added_atom_Å": {"S": 3.02}, "the_surface's_atoms": [{"atoms": "8 Ir, bonded to 1 S of the added atoms", "rise_Å": 0.01, "Bader_charge_e": [-0.03, 0.06], "change_of_Löwdin_charge_e": 0.06, "back_bonds_an_atom": {"before": 9.8, "kept": 9.1, "broken": 0.6}, "kept_back_bonds": {"to": "Ir", "length_Å": [2.701, 2.736], "ICOHP_eV": [-1.5, -1.42], "ICOBI": [0.263, 0.247]}}, {"atoms": "1 Ir, bonded to 2 S of the added atoms", "rise_Å": 0.09, "Bader_charge_e": [-0.07, 0.11], "change_of_Löwdin_charge_e": 0.1, "back_bonds_an_atom": {"before": 9.0, "kept": 9.0}, "kept_back_bonds": {"to": "Ir", "length_Å": [2.699, 2.796], "ICOHP_eV": [-1.53, -1.2], "ICOBI": [0.277, 0.214]}}, {"atoms": "1 Ir, bonded to 3 S of the added atoms", "rise_Å": 0.38, "Bader_charge_e": [-0.07, 0.26], "change_of_Löwdin_charge_e": 0.22, "back_bonds_an_atom": {"before": 9.0, "kept": 8.0, "broken": 1.0}, "kept_back_bonds": {"to": "Ir", "length_Å": [2.697, 2.894], "ICOHP_eV": [-1.53, -1.08], "ICOBI": [0.276, 0.202]}}, {"atoms": "1 Ir, bonded to 4 S of the added atoms", "rise_Å": 1.42, "Bader_charge_e": [-0.07, 0.38], "change_of_Löwdin_charge_e": 0.27, "back_bonds_an_atom": {"before": 9.0, "kept": 5.0, "broken": 4.0}, "kept_back_bonds": {"to": "Ir", "length_Å": [2.711, 2.927], "ICOHP_eV": [-1.57, -0.93], "ICOBI": [0.289, 0.202]}}, {"atoms": "2 lifted Ir, bonded to 4 S of the added atoms", "rise_Å": 1.53, "Bader_charge_e": [-0.07, 0.39], "change_of_Löwdin_charge_e": 0.3, "back_bonds_an_atom": {"before": 9.0, "kept": 5.0, "broken": 4.0}, "kept_back_bonds": {"to": "Ir", "length_Å": [2.711, 2.887], "ICOHP_eV": [-1.57, -0.86], "ICOBI": [0.289, 0.197]}}, {"atoms": "1 Ir, bonded to 5 S of the added atoms", "rise_Å": 1.43, "Bader_charge_e": [-0.07, 0.41], "change_of_Löwdin_charge_e": 0.31, "back_bonds_an_atom": {"before": 9.0, "kept": 4.0, "broken": 5.0}, "kept_back_bonds": {"to": "Ir", "length_Å": [2.71, 2.911], "ICOHP_eV": [-1.57, -0.87], "ICOBI": [0.289, 0.211]}}], "broken_back_bonds_in_the_cell": 15}, "levels_eV": {"work_function_before_and_after": {"r²SCAN+rVV10": [5.65, 4.97], "RPBE": [5.36, 4.69], "rev-vdW-DF2": [5.77, 4.98]}, "its_change": {"r²SCAN+rVV10": -0.68, "RPBE": -0.67, "rev-vdW-DF2": -0.79}}, "other_structures": {"others_that_r²SCAN+rVV10_relaxed_to_within_0.01_to_0.2_eV_a_cell": 0, "some_with_other_sites_or_bonds (which needn't be the next lowest)": [{"r²SCAN+rVV10_energy_above_this_one_eV_a_cell": 0.38, "added_atoms": "3 S bonded to 1 Ir; 3 S bonded to 3 Ir, in an fcc hollow; 3 S bonded to 3 Ir, in an hcp hollow. Broken bonds of the surface's own: 0."}]}, "structure": {"about": "Relaxed in r²SCAN+rVV10, in Cartesian Å, and without its 36 deepest atoms.", "cell": [[9.391, 0.0, 0.0], [-4.695, 8.133, 0.0], [0.0, 0.0, 28.0]], "added": ["S 0.30 2.73 13.75", "S 6.80 0.68 13.16", "S 6.22 4.64 13.13", "S 3.84 1.48 13.12", "S 2.94 4.66 12.80", "S -0.13 5.95 12.76", "S -4.19 7.40 12.72", "S 0.67 3.77 10.83", "S 7.48 2.23 10.73"], "others": ["Ir -0.50 1.21 12.33", "Ir 5.72 2.59 12.31", "Ir -1.21 3.91 12.22", "Ir 2.06 2.60 12.21", "Ir 1.65 5.77 11.18", "Ir 6.35 0.23 10.88", "Ir -3.08 5.41 10.88", "Ir 3.93 4.05 10.84", "Ir 1.61 0.00 10.84", "Ir 4.02 6.84 10.80", "Ir -0.76 6.86 10.80", "Ir 3.89 1.35 10.77", "Ir 0.79 6.75 8.68", "Ir 5.48 4.06 8.65", "Ir 3.12 5.42 8.65", "Ir -3.90 6.77 8.64", "Ir -1.58 5.41 8.63", "Ir 3.11 0.00 8.63", "Ir 3.14 2.72 8.62", "Ir 3.13 8.11 8.60", "Ir 0.75 4.00 8.60", "Ir 5.46 1.34 8.59", "Ir 0.80 1.32 8.59", "Ir 7.81 2.69 8.58"]}, "run_times": ["r²SCAN+rVV10 relaxation of the starting surface in our DFT code, with other functionals' single points (60 atoms): 1,848 s on 16 vCPUs (AMD EPYC).", "r²SCAN+rVV10 relaxations of a gas in our DFT code, with other functionals' single points, 5 runs (1 to 3 atoms): 29 to 1,211 s each on 8 vCPUs (AMD EPYC).", "relaxations with the treatment undone, on the learned potential PET-MAD-S (1.6): 75 s on 32 vCPUs (Intel Xeon).", "r²SCAN+rVV10 relaxations of the surfaces that products leave behind, in our DFT code, with other functionals' single points, 2 runs (59 to 68 atoms): 1,747 to 2,542 s each on 32 vCPUs (AMD EPYC 9755, Intel Xeon).", "basin hopping on the learned potentials PET-MAD-XS and PET-MAD-S (1.6), 2 runs (69 atoms): 1,087 to 1,158 s each on 16 vCPUs (Intel Xeon).", "random changes to structures, with no calculation: 8 s on 4 vCPUs (AMD EPYC).", "relaxations with a learned potential, and not DFT, 4 runs (69 atoms): 1 to 27 s each on one shared H100.", "r²SCAN+rVV10 relaxations of a coverage's candidates in our DFT code, with other functionals' single points, 2 runs (69 atoms): 6,357 to 7,889 s each on 32 vCPUs (Intel Xeon)."]}